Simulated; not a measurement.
{"formula": "BaPdZn", "space_group": "P2_13", "property": "Bader charges", "method": {"name": "r²SCAN, with Bader's analysis of the density", "program": "our DFT code", "known_error": "In our tests on over 100 crystals, our DFT code's and VASP's mean charges of an element differed by 0.01 e in the median, and by about 0.3 e at most, in perchlorates, where our DFT code's match a calculation with all the electrons."}, "notes": ["A Bader charge is not an oxidation state: in a salt it's usually smaller, and in an alloy it also counts how the atoms share the space.", "Our own script averages the atoms' charges, and gives any maximum of the density on a bond between two like atoms of a non-metal or metalloid to those atoms.", "Electrons between the atoms, as in an electride, count as an atom's unless the density has a maximum there."], "caution": "The crystal's structure or ground state is in some doubt; see the notes after the results.", "values": {"mean_charges_e": {"Ba": 1.21, "Pd": -1.1, "Zn": -0.11}, "mean_basin_volumes_Å3": {"Ba": 29.6, "Pd": 29.3, "Zn": 22.5}}, "structure": {"cell": {"a": 6.88}, "sites": [["Ba", "4a", 0.0913, 0.0913, 0.0913], ["Pd", "4a", 0.8259, 0.8259, 0.8259], ["Zn", "4a", 0.4061, 0.4061, 0.4061]], "relaxed_in": "r²SCAN", "starting_structure": "a calculated one from the Alexandria database"}, "ground_state": {"method": "r²SCAN", "program": "our DFT code", "energy_above_hull_meV_per_atom": 32, "magnetic_order": "none"}, "notes_on_the_results": {"notes": ["The remaining notes are on the crystal's structure and ground state.", "The crystal lies 32 meV per atom above another structure of this formula, one from OQMD in space group P6_3/mmc."]}, "run_times": {"this_property": ["Our DFT code, r²SCAN single point with Bader charges (12 atoms, 250 k-points): 40 s on 4 vCPUs (Intel Xeon)."]}}